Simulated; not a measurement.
{"fragment": "Hf(CH3O)(MeCp)2", "formula": "HfC13H17O", "abbreviations": {"MeCp": "methylcyclopentadienyl, C6H7"}, "face": "HfN(100)", "about": "Part of a network of reactions for the thermal atomic layer deposition of HfN on itself. The slab was cut from the crystal at rev-vdW-DF2's lattice (a = 4.529 Å), and is 6.9 Å thick, with its lowest 50% of atoms held and Hf and N outermost. In rev-vdW-DF2 it had the lowest surface energy of 6 endings with the film's own formula, of 6 low-index faces that aren't polar, each in its smallest cell. In rev-vdW-DF2's tests of this slab with Cl, CO and an adatom, a finer k-mesh than the energies' moved an energy of adsorption by up to 0.02 eV (1.1%), a wider cell (where the site was the same) by 0.01 eV (0.6%), and more held layers by 0.07 eV (3.0%), where the percentages are of those energies' mean size. Its low work function can bring the program's warning of density in the vacuum, but 7.5 Å more vacuum moved the energies of NH₃, NH₂ and Br by at most 0.001 eV (0.1% of their binding). Vibrations are taken on a rigid slab, so by the reduced mass the stretch of a bond to one of its N, other than H's, can be a quarter or more too low.", "method": "Plane-wave PAW DFT. rev-vdW-DF2 made the structures and vibrations, from starts that learned potentials proposed, and r²SCAN+rVV10, optB88-vdW and RPBE are single points on those structures. optB88-vdW is close kin to rev-vdW-DF2, so their agreement shows little, and RPBE has no dispersion, so it binds large fragments too weakly. A star marks what is adsorbed. Each fragment is alone in its cell on a clean face, where a film that grows is crowded and rough. Energies are electronic, with no zero-point energy unless they say so. The slab is Hf60N60, with its lowest 60 atoms held, in a cell of 1.54 nm² by 27.5 Å, with a dipole correction. Its k-mesh is 2×2 shifted for structures and 3×3 shifted for energies, which are extrapolated from a Gaussian smearing of 0.2 eV. Each energy had a search for lower electronic states. rev-vdW-DF2's also tested for a magnet, and the other methods have spin only where it found one. Free molecules and solids were relaxed in rev-vdW-DF2 too, in cells and meshes of their own, and each method has one cutoff for them and the slab. Atoms count as bonded within 1.22 times the sum of their covalent radii plus 0.1 Å, and hollows of different stacking aren't told apart. Wavenumbers are with the slab held still, so by the reduced mass the stretch of a bond to one of its atoms is too low, by up to about half where that atom is much the lighter.", "search": "The learned potential PET-MAD relaxed 112 starts, which were made by docking it at random sites. It then tried 96 changes to the lowest. Another learned potential relaxed 144 more starts. DFT relaxed 4 of the proposed structures.", "known_errors": ["Against 9 binding energies of H, O and small molecules on Ru, Rh and Ir, derived from measurements, the mean absolute error was 0.33 eV (29% of the mean size) in rev-vdW-DF2, 0.49 (43%) in r²SCAN+rVV10, 0.33 (29%) in optB88-vdW and 0.29 (25%) in RPBE. In rev-vdW-DF2, all of them were too strong. RPBE's error is mostly that of NH₃ and two alkanes, which it binds too weakly or not at all. In rev-vdW-DF2, 7 differences between them of over 0.2 eV (0.61 on average) were 25% off, and 100% had the right sign. So rev-vdW-DF2 missed our pass mark (0.2 eV and 25%, with differences under 50% off and 85% right in sign). Trends between faces are barely tested. No measured case had a halogen, a precursor or a large ligand, or was on Mo or a compound.", "In all 26 whole reactions that were checked against tabulated enthalpies (of metal halides, carbonyls and RuO₄), all four methods put the way from the gaseous precursor to the film too far uphill, by a mean 1.6 to 1.9 eV a molecule (47% to 57% of the mean size). Their spread doesn't show this error, and how it's shared among the steps is unknown.", "A random 75 early fragments were searched again, about three times as hard and from another seed. In rev-vdW-DF2 that found a state over 0.1 eV lower (3% of a mean formation energy) in 6 of them, by at most 0.8 eV. The larger ones among them had had about 50 to 65 starts on PET-MAD, where later ones have 112."], "first_starts_that_became_something_else_on_PET-MAD": {"HfH(cyclo[C(CH3)CHCCHCH])(CH3O)(MeCp)*": 2, "Hf(cyclo[C(CH3)CH(CHCH)CH])(CH3O)(MeCp)*": 1, "Hf(CH3OCHC(CH3)CHCHCH)(MeCp)*": 1, "Hf(CH3OCHCHC(CH3)CHCH)(MeCp)*": 1, "others": 1}, "formation_energy_eV": {"reaction": "Hf(solid) + 13 CH4(g) + H2O(g) → Hf(CH3O)(MeCp)2* + 18.5 H2(g)", "rev-vdW-DF2": 8.88, "r²SCAN+rVV10": 9.88, "optB88-vdW": 8.46, "RPBE": 13.49, "range": "5.03 eV, 49% of their mean size (1.42 eV without RPBE)", "signs": "agree"}, "in_rev-vdW-DF2": {"bonded": "Hf to 4 Hf and 1 N; C to 1 Hf (×2); H to 1 Hf (×2); O to 1 Hf", "bonds_to_the_slab_Å": {"Hf1–N(s)": [2.39], "Hf1–Hf(s)": [3.36, 3.45, 3.45, 3.52], "C7–Hf(s)": [2.65], "H8–Hf(s)": [2.25], "C22–Hf(s)": [2.6], "H23–Hf(s)": [2.23], "O32–Hf(s)": [2.12]}, "own_bonds_Å": {"Hf1–C6": 2.68, "C2–C6": 1.49, "Hf1–C7": 2.59, "C6–C7": 1.42, "Hf1–C9": 2.5, "C7–C9": 1.45, "Hf1–C11": 2.47, "C9–C11": 1.42, "Hf1–C13": 2.55, "C6–C13": 1.41, "C11–C13": 1.44, "Hf1–C19": 2.66, "C15–C19": 1.5, "Hf1–C20": 2.5, "C19–C20": 1.4, "Hf1–C22": 2.39, "C20–C22": 1.45, "Hf1–C24": 2.47, "C22–C24": 1.46, "Hf1–C26": 2.59, "C19–C26": 1.43, "C24–C26": 1.41, "Hf1–O32": 2.2, "C28–O32": 1.41}, "bader_charge_e": -0.48, "bader_charges_e": {"Hf1": 1.78, "C2": 0.02, "C6": -0.06, "C7": -0.33, "C9": -0.18, "C11": -0.16, "C13": -0.17, "C15": 0.04, "C19": -0.08, "C20": -0.15, "C22": -0.39, "C24": -0.21, "C26": -0.14, "C28": 0.52, "O32": -1.23}, "work_function_eV": {"clean": 2.87, "with_it": 2.45}, "d_band_centre_of_the_bonded_atoms_when_clean_eV": 1.44, "largest_move_of_a_slab_atom_Å": 0.15, "wavenumbers_cm-1": "46 53 57 79 87 94 120 132 145 157 170 173 178 195 200 228 239 242 245 261 263 302 329 342 352 354 445 574 577 591 601 628 633 685 708 770 782 800 819 835 866 878 892 912 942 958 968 979 987 1011 1015 1019 1028 1046 1049 1056 1129 1149 1187 1196 1214 1219 1282 1337 1346 1361 1363 1367 1372 1379 1413 1415 1430 1433 1437 1444 1448 1481 1494 2855 2872 2911 2914 2919 2933 2953 2958 2986 3013 3016 3127 3136 3141 3147 3150 3172", "poses_and_their_eV_above_it_on_the_structures_mesh": [["Hf to 4 Hf and 1 N; C to 1 Hf (×2); H to 1 Hf (×2); O to 1 Hf", 0.0], ["Hf to 4 Hf and 1 N; C to 1 Hf (×2); H to 1 Hf (×2); O to 1 Hf", 0.08], ["Hf to 2 Hf; H to 1 Hf; O to 1 Hf", 0.54]], "structure_Å": "Hf1 0.00 0.00 2.52; C2 1.24 -3.47 3.34; H3 2.19 -4.03 3.28; H4 0.66 -3.70 2.42; H5 0.68 -3.84 4.21; C6 1.51 -2.01 3.44; C7 2.28 -1.24 2.52; H8 3.00 -1.71 1.84; C9 2.44 0.10 3.05; H10 3.10 0.86 2.66; C11 1.73 0.13 4.28; H12 1.74 0.95 4.99; C13 1.12 -1.16 4.49; H14 0.56 -1.47 5.36; C15 -1.26 0.38 6.07; H16 -1.65 -0.64 6.12; H17 -0.25 0.40 6.51; H18 -1.90 1.01 6.70; C19 -1.28 0.91 4.67; C20 -2.16 0.52 3.65; H21 -2.95 -0.23 3.73; C22 -1.96 1.37 2.49; H23 -2.84 1.66 1.89; C24 -0.88 2.29 2.84; H25 -0.60 3.17 2.28; C26 -0.46 1.96 4.15; H27 0.31 2.48 4.70; C28 -1.90 -2.60 3.04; H29 -2.98 -2.33 2.94; H30 -1.59 -2.40 4.07; H31 -1.81 -3.68 2.83; O32 -1.12 -1.86 2.12; Hf(s) -1.98 1.08 -0.09; Hf(s) 1.18 1.87 -0.01; Hf(s) -1.18 -2.05 0.01; Hf(s) 1.96 -1.28 -0.11; N(s) 0.00 -0.09 0.13"}, "run_times": ["a search for a fragment's poses with the learned potential PET-MAD (152 atoms): 2,081 s on 16 vCPUs (Intel Xeon).", "relaxations with a learned potential, and not DFT (152 atoms): 46 s on one shared H100.", "rev-vdW-DF2 relaxation of a slab, 5 runs (120 to 152 atoms): 125 to 1,745 s each on 16 vCPUs (AMD EPYC, Intel Xeon).", "a run of the DFT code that needed more memory, 2 runs (120 to 152 atoms): 336 to 345 s each on 16 vCPUs (AMD EPYC).", "rev-vdW-DF2 single point on a slab, with a search for lower electronic states, 2 runs (120 to 152 atoms): 1,102 to 2,211 s each on 32 vCPUs (Intel Xeon).", "r²SCAN+rVV10 single point on a slab, with a search for lower electronic states, 2 runs (120 to 152 atoms): 588 to 994 s each on 16 vCPUs (AMD EPYC, Intel Xeon).", "optB88-vdW single point on a slab, with a search for lower electronic states, 2 runs (120 to 152 atoms): 262 to 323 s each on 16 vCPUs (AMD EPYC, Intel Xeon).", "RPBE single point on a slab, with a search for lower electronic states, 2 runs (120 to 152 atoms): 160 to 226 s each on 16 vCPUs (AMD EPYC, Intel Xeon).", "rev-vdW-DF2 single point on a slab, with a search for lower electronic states (120 atoms): 122 s on 16 vCPUs (AMD EPYC).", "rev-vdW-DF2 force constants of an adsorbate by finite differences in the DFT code, 6 runs (152 atoms): 1,566 to 6,038 s each on 16 vCPUs (AMD EPYC, Intel Xeon)."]}